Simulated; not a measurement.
{"formula": "NbSbTe4", "space_group": "Cmc2_1", "property": "orbital make-up of the electronic states", "method": {"name": "r²SCAN+rVV10, with Löwdin's projections of the states", "program": "our DFT code", "known_error": "In our tests on 61 crystals, our DFT code and VASP agreed within 0.05 eV on a centre and 1 point on a share nine times in ten, but another choice of orbitals often changes a share by 10 to 60% of itself, and typically moves a centre by 0.1 eV, or by 0.3 for an early metal's d and 0.7 for a metal's p."}, "notes": ["Our DFT code projects the states on free atoms' orbitals, made orthogonal by Löwdin's method, and our own script averages over energy, so counts and shares are approximate.", "A shell's centre is the mean energy of the middle 80% of its filled states, over all its element's atoms, and its marks are the means around their 10% and 90% points. Its count includes its share of the bonds, so a formally empty shell has one too.", "Energies are from the Fermi level, and states are counted down to −17 eV. A shell may have gaps between its marks, so its centre is a mean and needn't be a level. Weight in a distant band can pull a mark far out, and the centre too.", "Densities of states are of both spins, and are converged to about 5%, except beside narrow peaks and in dips. Those at the Fermi level are averaged over about 0.1 eV, so beside a steep edge they take in its tail.", "The rest of the states lies in shells that aren't named, such as most elements' outer s, or in no orbital, as between the atoms. Most metals' empty p shells aren't projected on, so their neighbours' counts and shares take in part of that weight.", "These states are calculated without spin–orbit coupling, which would split Sb 5p and Te 5p."], "structure": {"cell": {"a": 3.85, "b": 16.193, "c": 11.547}, "sites": [["Nb", "4a", 0, 0.1414, 0], ["Sb", "4a", 0, 0.2785, 0.1783], ["Te", "4a", 0, 0.0981, 0.7514], ["Te", "4a", 0, 0.2349, 0.4218], ["Te", "4a", 0, 0.3795, 0.6818], ["Te", "4a", 0, 0.4857, 0.4493]], "relaxed_in": "r²SCAN+rVV10", "starting_structure": "a calculated one from the Alexandria database"}, "values": {"filled_shells": {"Nb 4d": {"electrons_per_atom": 4.3, "centre_eV": -3.01, "lower_mark_eV": null, "upper_mark_eV": -1.0}, "Sb 5s": {"electrons_per_atom": 1.8, "centre_eV": -9.73, "lower_mark_eV": -13.3, "upper_mark_eV": -4.0}, "Sb 5p": {"electrons_per_atom": 3.0, "centre_eV": null, "lower_mark_eV": null, "upper_mark_eV": -1.3}, "Te 5s": {"electrons_per_atom": 1.9, "centre_eV": -11.6, "lower_mark_eV": -13.1, "upper_mark_eV": -6.9}, "Te 5p": {"electrons_per_atom": 4.1, "centre_eV": -3.29, "lower_mark_eV": -5.9, "upper_mark_eV": -1.1}}, "states_at_the_fermi_level_per_eV_per_atom": 0.22, "mean_states_per_eV_per_atom_in_ranges_from_the_fermi_level": {"−1.5 to 0 eV": 0.4, "−0.3 to 0 eV": 0.25, "0 to 0.3 eV": 0.44, "0 to 1.5 eV": 0.67}, "shares_at_the_fermi_level_percent": {"Te 5p": 49, "Nb 4d": 29, "Sb 5p": 10, "Sb 5s": 6, "Te 5s": 2, "the rest": 4}, "states_at_the_fermi_level_per_eV_per_atom_of_its_element": {"Nb 4d": 0.38, "Sb 5s": 0.074, "Sb 5p": 0.14, "Te 5s": 0.006, "Te 5p": 0.16}}, "ground_state": {"method": "r²SCAN+rVV10", "program": "our DFT code", "energy_above_hull_meV_per_atom": 110, "magnetic_order": "none"}, "notes_on_the_results": {"notes": ["Part of Sb 5p lies far down, among the s bands, which pull its lower mark down to −9.9 eV, and can pull its centre too, which comes out at −4.26 eV, so neither is given as a value.", "Part of Nb 4d lies far down, among the s bands, which pull its lower mark down to −7.7 eV, so that isn't given as a value.", "Within 1.5 eV of the Fermi level the density of states, per eV and atom and averaged over about 0.1 eV, is highest (0.93) at +0.90 eV. Within 1.5 eV of the Fermi level it is lowest (0.17) at −0.05 eV."]}, "run_times": {"this_property": ["Our DFT code, r²SCAN+rVV10 single point with density of states (12 atoms, 300 k-points, 1,944-point k-mesh for the density of states): 4.6 min on 16 vCPUs (Intel Xeon)."]}}